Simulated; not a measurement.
{"reaction": "Hf(OtBu)4 + HF → HfF(OtBu)3 + tBuOH", "what": "Exchange of OtBu in tetrakis(tert-butoxo)hafnium with HF, in the gas", "ligands": {"OtBu": "tert-butoxo"}, "about": "Each species is calculated as one uncharged molecule in vacuum, in its lowest form found, whatever its form in a real solid, liquid or vapour. Molecules are chosen to fill series, and some have never been made.", "series": ["Exchange of OtBu in M(OtBu)4 with HF, in the gas", "Exchange of X in HfX4 with HF, in the gas", "Exchange of OtBu in Hf(OtBu)4 with a co-reactant, in the gas"], "method": {"program": "The DFT code, in Gaussian basis sets, with all electrons and scalar relativity (X2C).", "structures": "Shapes, conformers and spins were searched with the learned potential OrbMol-v2. The lowest few of each spin were then relaxed in PBE0-D3(BJ), which also gave the harmonic vibrations. That used x2c-TZVPPall on C and H, and the energies' basis on other atoms.", "energies": "Single points on those structures, each with a search for lower electronic states, in x2c-TZVPPall (quadruple zeta from K on) with added diffuse functions, and with no counterpoise correction. Open shells are unrestricted, and so is a singlet where that lowers it. Each species has the spin that is lowest in ωB97M-V, which is the main method. ωB97M(2) is a double hybrid.", "thermal_terms": "An ideal gas at 1 bar, of rigid rotors with PBE0-D3(BJ)'s unscaled harmonic vibrations. The entropy of modes under about 100 cm⁻¹ is damped by Grimme's formula. Only one conformer counts, so entropies and free energies of floppy molecules are rough. All the methods share these terms, and the spin–orbit shift.", "charges_and_bond_orders": "Intrinsic charges and spin populations come from the DFT code's own form of intrinsic atomic orbitals, and bond orders are Wiberg–Mayer indices in similar orbitals.", "spin_orbit_coupling": "Its shift is that of self-consistent two-component PBE0, in a triple-zeta basis with spin–orbit core potentials on heavy atoms. A light degenerate radical has its first-order lowering instead, and a free F, Cl or Br atom has its hydride's shift plus that lowering (an atom's from the DFT code's built-in PBE atom)."}, "check_against_measurements": "This reaction counts as unchecked, as the check had too few cases like it. On 30 measured exchange enthalpies (nearly all the mean, per ligand, of replacing all of a centre's halides, methyls or hydrides with HF or water), ωB97M-V is off by a mean of 5 kJ/mol (11%), and passes the marks that were set beforehand.", "check_of_the_search": "Of 139 random reactions that were searched again, with 2.5 times the effort and other random starts, 0 of 263 species and 2 of 32 saddles came out over 4 kJ/mol lower. The largest fall in a barrier was 41 kJ/mol (13%). The reaction enthalpies moved by a mean of 0.1 kJ/mol (0.04%). That leaves out 1 whose repeat hadn't ended.", "products_less_reactants": {"enthalpy_at_298_K_kJ_per_mol": {"ωB97M-V": -43.0, "PBE0-D3(BJ)": -42.2, "r²SCAN-D4": -47.3, "ωB97M(2)": -38.0}, "agreement": "The 4 values agree on its sign. They span 9 kJ/mol, or 22% of ωB97M-V's.", "its_parts_kJ_per_mol": {"ωB97M-V electronic energy": -46.2, "spin–orbit shift": 0.0, "PBE0-D3(BJ) zero-point energy": 9.3, "heating to 298 K": -6.1}, "PBE0-D3(BJ)_entropy_at_298_K_J_per_mol_K": 0, "ωB97M-V_Gibbs_energy_at_1_bar_kJ_per_mol": {"298 K": -43, "500 K": -46, "700 K": -49}, "D3(BJ)_dispersion's_part_of_PBE0's_value_kJ_per_mol": 8.6}, "barrier": {"path": "One step, in the reactant's spin, in which one molecule of the co-reactant binds to the centre, and passes a hydrogen to the leaving ligand's donor atom. No other mechanism was searched, and one may be faster. Any complex of the two reactants isn't calculated here. Where a Lewis acid meets a base such as NH3 or H2O, the barrier from their complex can be higher by 100 kJ/mol or more.", "search": "It's the lowest found in 48 tries with the learned potential OrbMol-v2, refined in PBE0-D3(BJ). Only the potential's own saddle, which lies close by, was followed downhill to both sides.", "check_against_measurements": "This kind of step is unchecked, as the check had no such case. A check on 9 measured activation energies (of β-hydride elimination from alkyls of B, Al and Ga, and of the decay of SiH4, Si2H6 and GeH4) missed its marks, as only 5 gave a saddle in PBE0. With ωB97M-V added for such saddles, 9 of the same cases give one, and ωB97M-V is off by a mean of 10 kJ/mol (6.3%), and most on Si2H6, whose saddle lies under its products. Its changes between like molecules are 83% off, and too few are clear for a verdict.", "notes": ["The saddle lies below the separate reactants, which first bind to each other.", "In enthalpy the saddle lies below the separate products, so parting those takes more than this barrier."], "from_the_separate_reactants_to_the_saddle_without_tunnelling": {"enthalpy_at_298_K_kJ_per_mol": {"ωB97M-V": -49.5, "PBE0-D3(BJ)": -47.2, "r²SCAN-D4": -57.0, "ωB97M(2)": -45.0}, "agreement": "The 4 values agree on its sign. They span 12 kJ/mol, or 24% of ωB97M-V's.", "its_parts_kJ_per_mol": {"ωB97M-V electronic energy": -47.1, "spin–orbit shift": 0.2, "PBE0-D3(BJ) zero-point energy": 4.4, "heating to 298 K": -6.9}, "PBE0-D3(BJ)_entropy_at_298_K_J_per_mol_K": -181, "ωB97M-V_Gibbs_energy_at_1_bar_kJ_per_mol": {"298 K": 4, "500 K": 42, "700 K": 79}, "D3(BJ)_dispersion's_part_of_PBE0's_value_kJ_per_mol": -14.4}, "saddle_in_PBE0-D3(BJ)": {"imaginary_wavenumber_cm⁻¹": 186, "breaking": [{"bond": "F–H", "length_Å": 1.079, "order": 0.43}, {"bond": "Hf–O", "length_Å": 2.074, "order": 0.59}], "forming": [{"bond": "O–H", "length_Å": 1.275, "order": 0.35}, {"bond": "Hf–F", "length_Å": 2.376, "order": 0.21}], "moving_hydrogen's_intrinsic_charge_e": 0.42, "centre's_intrinsic_charge_e": 1.57, "atoms_Å": "Hf 0.000 0.000 0.000; C 2.641 -3.542 0.185; C 2.027 -2.502 -0.736; C 1.341 -3.161 -1.920; C 3.078 -1.507 -1.206; O 1.033 -1.798 0.007; H 3.112 -3.063 1.046; H 1.875 -4.229 0.547; H 3.402 -4.122 -0.341; H 0.861 -2.405 -2.542; H 0.579 -3.861 -1.574; H 2.062 -3.707 -2.530; H 3.538 -1.007 -0.352; H 2.620 -0.751 -1.848; H 3.862 -2.009 -1.776; C -4.136 0.509 0.525; C -2.964 0.073 1.394; C -3.205 -1.317 1.967; C -2.724 1.076 2.513; O -1.817 0.023 0.585; H -3.945 1.497 0.103; H -4.276 -0.194 -0.298; H -5.059 0.552 1.107; H -4.088 -1.328 2.608; H -2.342 -1.633 2.553; H -3.356 -2.034 1.158; H -1.864 0.771 3.112; H -3.595 1.150 3.167; H -2.522 2.064 2.095; C 3.155 2.152 1.296; C 1.682 2.537 1.252; C 1.491 3.834 0.477; C 1.120 2.662 2.661; O 0.987 1.519 0.582; H 3.278 1.209 1.832; H 3.746 2.918 1.800; H 3.541 2.027 0.282; H 0.430 4.086 0.425; H 1.869 3.725 -0.541; H 2.019 4.659 0.959; H 1.646 3.435 3.225; H 1.222 1.712 3.189; H 0.061 2.921 2.622; C 0.042 -0.046 -4.247; C -0.466 0.844 -3.121; C -1.981 0.975 -3.189; C 0.194 2.215 -3.189; O -0.124 0.247 -1.897; H 1.124 -0.167 -4.174; H -0.191 0.387 -5.221; H -0.422 -1.032 -4.187; H -2.447 -0.008 -3.108; H -2.294 1.433 -4.129; H -2.344 1.591 -2.364; H 1.278 2.116 -3.107; H -0.039 2.717 -4.130; H -0.153 2.842 -2.366; F 0.534 -1.051 2.063; H 0.947 -1.654 1.271"}}, "rates": {"method": "Transition-state theory for this one path, with no tunnelling or recrossing, for a free precursor molecule in 100 Pa of the co-reactant. It's capped where the step or its reverse would outrun the collisions of hard spheres 5 Å across. Where the two bind by over about 90 kJ/mol, most of the precursor can be held as their complex, and reacts more slowly than this. It's the forward rate alone, in the high-pressure limit, so a small molecule at a reactor's pressure can be far slower, and a surface far faster. The rates aren't checked against measurements, and an error of 10 kJ/mol changes one 8-fold at 300 °C. The methods share their entropies, whose error can be tenfold too, and isn't in the spread.", "200 °C": {"log10_of_the_rate_per_s": {"ωB97M-V": 5.9, "PBE0-D3(BJ)": 5.7, "r²SCAN-D4": 6.8, "ωB97M(2)": 5.4}, "spread_across_methods_in_powers_of_ten": 1.3, "in_ωB97M-V": {"set_by": "the saddle", "ΔH_kJ_per_mol": -51, "log10_of_the_prefactor_of_exp(−ΔH/RT)_per_s": 0.3}}, "300 °C": {"log10_of_the_rate_per_s": {"ωB97M-V": 5.0, "PBE0-D3(BJ)": 4.8, "r²SCAN-D4": 5.7, "ωB97M(2)": 4.6}, "spread_across_methods_in_powers_of_ten": 1.1, "in_ωB97M-V": {"set_by": "the saddle", "ΔH_kJ_per_mol": -52, "log10_of_the_prefactor_of_exp(−ΔH/RT)_per_s": 0.3}}, "400 °C": {"log10_of_the_rate_per_s": {"ωB97M-V": 4.4, "PBE0-D3(BJ)": 4.2, "r²SCAN-D4": 5.0, "ωB97M(2)": 4.0}, "spread_across_methods_in_powers_of_ten": 0.9, "in_ωB97M-V": {"set_by": "the saddle", "ΔH_kJ_per_mol": -52, "log10_of_the_prefactor_of_exp(−ΔH/RT)_per_s": 0.4}}}, "species": [{"species": "Hf(OtBu)4", "name": "tetrakis(tert-butoxo)hafnium", "formula": "C16H36HfO4", "spin": "singlet", "starts_relaxed": {"by the learned potential": 48, "by DFT, until clearly higher": 2}, "in_PBE0-D3(BJ)": {"bonds_to_the_centre": [{"ligand": "OtBu", "count": 4, "distances_Å": {"Hf–O": 1.914}, "bond_order": 0.98, "relaxed_force_constant_N_per_m": 406, "ligand's_intrinsic_charge_e": -0.38}], "angles_degrees": {"O–Hf–O": [109, 110]}, "centre's_charge_e": {"intrinsic": 1.53, "Bader": 2.68}, "dipole_moment_D": 0.4, "highest_filled_level_eV": -7.34, "orbital_gap_eV": 6.98, "zero_point_energy_kJ_per_mol": 1314.9, "entropy_at_298_K_J_per_mol_K": 841, "strongest_harmonic_infrared_bands_[cm⁻¹,km/mol]": [[1078, 1218], [1232, 1232], [3045, 191], [3130, 214], [3134, 421]], "atoms_Å": "Hf 0.000 0.000 0.000; C 1.222 -3.843 0.544; C 1.893 -2.708 -0.216; C 2.101 -3.090 -1.675; C 3.221 -2.341 0.434; O 1.053 -1.589 -0.169; H 1.047 -3.549 1.581; H 0.259 -4.082 0.089; H 1.841 -4.742 0.538; H 2.556 -2.261 -2.220; H 1.142 -3.322 -2.143; H 2.751 -3.963 -1.765; H 3.061 -2.038 1.471; H 3.682 -1.507 -0.098; H 3.912 -3.185 0.422; C -3.857 -0.932 1.239; C -2.553 -0.692 1.987; C -2.130 -1.948 2.737; C -2.697 0.480 2.948; O -1.559 -0.377 1.051; H -4.135 -0.040 0.674; H -3.741 -1.760 0.537; H -4.668 -1.173 1.929; H -2.882 -2.241 3.472; H -1.186 -1.775 3.258; H -1.989 -2.774 2.037; H -1.748 0.670 3.454; H -3.459 0.279 3.703; H -2.979 1.382 2.402; C 3.173 1.694 1.872; C 1.826 2.311 1.518; C 2.011 3.485 0.566; C 1.094 2.753 2.777; O 1.050 1.339 0.875; H 3.031 0.835 2.531; H 3.816 2.416 2.378; H 3.679 1.351 0.968; H 1.041 3.902 0.291; H 2.513 3.155 -0.345; H 2.610 4.274 1.026; H 1.660 3.517 3.315; H 0.944 1.901 3.443; H 0.116 3.163 2.519; C -0.053 0.164 -4.022; C -0.754 1.090 -3.037; C -2.258 1.088 -3.280; C -0.198 2.504 -3.146; O -0.516 0.620 -1.740; H 1.021 0.152 -3.827; H -0.215 0.489 -5.052; H -0.432 -0.854 -3.916; H -2.654 0.077 -3.172; H -2.495 1.449 -4.282; H -2.756 1.731 -2.552; H 0.874 2.503 -2.943; H -0.361 2.916 -4.144; H -0.684 3.156 -2.418"}}, {"species": "HF", "name": "hydrogen fluoride", "formula": "HF", "smiles": "F", "spin": "singlet"}, {"species": "HfF(OtBu)3", "name": "tris(tert-butoxo)fluorohafnium", "formula": "C12H27FHfO3", "spin": "singlet", "starts_relaxed": {"by the learned potential": 48, "by DFT, until clearly higher": 2}, "in_PBE0-D3(BJ)": {"bonds_to_the_centre": [{"ligand": "F", "count": 1, "distances_Å": {"Hf–F": 1.925}, "bond_order": 0.76, "relaxed_force_constant_N_per_m": 367, "ligand's_intrinsic_charge_e": -0.54}, {"ligand": "OtBu", "count": 3, "distances_Å": {"Hf–O": 1.908}, "bond_order": 1.0, "relaxed_force_constant_N_per_m": 379, "ligand's_intrinsic_charge_e": -0.37}], "angles_degrees": {"F–Hf–O": [110], "O–Hf–O": [109]}, "centre's_charge_e": {"intrinsic": 1.64, "Bader": 2.7}, "dipole_moment_D": 3.46, "highest_filled_level_eV": -7.65, "orbital_gap_eV": 7.26, "zero_point_energy_kJ_per_mol": 992.7, "entropy_at_298_K_J_per_mol_K": 692, "strongest_harmonic_infrared_bands_[cm⁻¹,km/mol]": [[612, 152], [1069, 789], [1224, 592], [1268, 215], [3135, 328]], "atoms_Å": "Hf 0.000 0.000 0.000; F 0.445 -1.792 -0.543; C -3.103 1.928 1.227; C -3.190 0.674 0.368; C -4.025 -0.394 1.060; C -3.765 1.002 -1.003; O -1.891 0.166 0.189; H -2.660 1.689 2.196; H -4.092 2.357 1.398; H -2.482 2.680 0.736; H -5.049 -0.049 1.215; H -3.591 -0.641 2.030; H -4.052 -1.301 0.454; H -4.778 1.400 -0.918; H -3.795 0.105 -1.622; H -3.142 1.746 -1.504; C 0.773 2.197 -3.475; C 0.965 2.430 -1.984; C 2.421 2.741 -1.671; C 0.061 3.555 -1.497; O 0.610 1.249 -1.307; H 1.397 1.367 -3.809; H 1.042 3.087 -4.047; H -0.269 1.950 -3.687; H 2.555 2.878 -0.596; H 3.060 1.918 -1.996; H 2.745 3.652 -2.178; H 0.184 3.701 -0.422; H -0.984 3.312 -1.697; H 0.298 4.495 -2.000; C 0.472 0.426 4.016; C 1.258 1.021 2.856; C 0.994 2.516 2.742; C 2.747 0.750 3.019; O 0.829 0.401 1.670; H 0.641 -0.650 4.072; H 0.773 0.875 4.964; H -0.597 0.599 3.875; H -0.072 2.702 2.595; H 1.539 2.930 1.891; H 1.314 3.041 3.644; H 3.129 1.209 3.933; H 3.298 1.158 2.170; H 2.931 -0.324 3.065"}}, {"species": "tBuOH", "name": "tert-butanol", "formula": "C4H10O", "smiles": "CC(C)(C)O", "spin": "singlet"}], "run_times": ["search over shapes, conformers and spins, with the learned potential OrbMol-v2, 4 runs (2 to 57 atoms): 10 to 777 s each on 4 vCPUs (AMD EPYC).", "PBE0-D3(BJ) relaxations and vibrations, in the DFT code (57 atoms): 960 s on 32 vCPUs (AMD EPYC).", "single points in four functionals, with PBE0's charges and bond orders, in the DFT code, 2 runs (57 to 59 atoms): 280 to 298 s each on 32 vCPUs (AMD EPYC).", "PBE0-D3(BJ) relaxations and vibrations, in the DFT code, 2 runs (2 to 15 atoms): 4 to 30 s each on 4 vCPUs (AMD EPYC).", "single points in four functionals, with PBE0's charges and bond orders, in the DFT code, 2 runs (2 to 15 atoms): 9 to 38 s each on 4 vCPUs (AMD EPYC).", "PBE0-D3(BJ) relaxations and vibrations, in the DFT code (44 atoms): 817 s on 16 vCPUs (AMD EPYC).", "single points in four functionals, with PBE0's charges and bond orders, in the DFT code (44 atoms): 376 s on 16 vCPUs (AMD EPYC).", "PBE0 single points without and with spin–orbit coupling, in the DFT code, 2 runs (44 to 57 atoms): 21 to 39 s each on 16 vCPUs (AMD EPYC).", "PBE0 single points without and with spin–orbit coupling, in the DFT code, 2 runs (2 to 15 atoms): 3 to 5 s each on 4 vCPUs (AMD EPYC).", "search for the saddle point, with the learned potential OrbMol-v2 (59 atoms): 2,462 s on 4 vCPUs (AMD EPYC).", "PBE0-D3(BJ) saddle search and vibrations, in the DFT code (59 atoms): 558 s on 32 vCPUs (AMD EPYC).", "PBE0 single points without and with spin–orbit coupling, in the DFT code (59 atoms): 21 s on 32 vCPUs (AMD EPYC)."]}